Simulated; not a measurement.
{"formula": "ZrSeS2", "space_group": "P2_1/m", "property": "lattice thermal conductivity", "of": {"temperature_K": 600}, "method": {"name": "the phonons' Boltzmann equation with three-phonon, four-phonon and isotope scattering, and wave-like tunnelling between branches, on forces from r²SCAN+rVV10", "program": "The DFT code, phono3py 4.13 and FourPhonon 1.3, with our own scripts for the force constants", "known_error": "In our test of r²SCAN+rVV10 near 300 K on 14 crystals of layers or chains, and none of molecules, it was typically a factor of 1.4 from the measured value, and mostly too high."}, "notes": ["The crystal is taken as perfectly ordered, and any mixing of its elements on one kind of site, as in a solid solution, would usually lower the conductivity, and greatly if their masses differ widely.", "The conductivity is a mean over directions, for the perfect lattice as it is at 0 K, whether or not that survives to this temperature.", "The force constants were fitted to the forces in 178 randomly displaced supercells, with Born charges found by perturbation theory with r²SCAN.", "Across weak bonds the value is the least sure: in three layered crystals, other random supercells moved it by 11 to 24%, and the ratio of the best direction to the worst by up to 37%.", "The strongest bonds set the cubic forces' share, which says little of a loosely held atom.", "The carriers' medians are weighted by the heat that each mode carries, and that of the free path needn't be the product of the other two. These medians follow whichever modes still carry the heat, so more scattering can raise them.", "The carriers' speed along a direction is only its part that way, and the figures that name no direction are of the mean.", "Branches are counted from the lowest at each wavevector.", "The phonons' mesh has 1,309 wavevectors, and a listed mode's share of the heat is that of all its equivalent wavevectors together. The modes nearest Γ also stand for the longer waves that the mesh misses, so their shares, and those of the lowest frequencies, depend on the mesh.", "Tunnelling between branches is in the conductivity, and is left out of the shares of the heat and of the medians.", "An element's sites are numbered in the order in which the structure lists them.", "Wavevectors q are in the reciprocal axes of the conventional cell."], "caution": "The crystal's structure or ground state is in some doubt; see the notes after the results.", "structure": {"cell": {"a": 5.345, "b": 3.687, "c": 9.122, "beta": 97.41}, "sites": [["Zr", "2e", 0.2139, 0.25, 0.3357], ["Se", "2e", 0.7367, 0.25, 0.4409], ["S", "2e", 0.0201, 0.25, 0.8316], ["S", "2e", 0.6325, 0.25, 0.8355]], "relaxed_in": "r²SCAN+rVV10", "starting_structure": "a calculated one from the Open Quantum Materials Database"}, "values": {"conductivity_W_per_m_K": 5.3, "conductivity_by_axis_W_per_m_K": {"a": 4.4, "b": 10, "c": 0.87}, "principal_conductivities_W_per_m_K": [0.82, 4.4, 10], "isotopically_pure_conductivity_W_per_m_K": 5.3, "conductivity_in_100_nm_grains_W_per_m_K": 3.5, "conductivity_by_axis_within_one_100_nm_grain_W_per_m_K": {"a": 3.0, "b": 7.1, "c": 0.51}, "frequency_below_which_heat_is_carried_in_100_nm_grains_cm-1": {"50%": 72, "90%": 168}, "percent_of_heat_by_the_lowest_three_branches_in_100_nm_grains": 65, "lattice_thermal_diffusivity_mm2_per_s": 2.9, "isochoric_heat_capacity_MJ_per_m3_K": 1.81, "heat_carriers": {"median_free_path_nm": 31, "median_speed_km_per_s": 2.6, "median_lifetime_ps": 11, "percent_of_heat_capacity_that_carries_half_the_heat": 1.5}, "heat_carriers_along_the_best_direction": {"median_speed_km_per_s": 2.5, "median_lifetime_ps": 9.8, "percent_of_heat_capacity_that_carries_half_the_heat": 1.3}, "heat_carriers_along_the_worst_direction": {"median_speed_km_per_s": 1.4, "median_lifetime_ps": 36, "percent_of_heat_capacity_that_carries_half_the_heat": 0.09}, "frequency_below_which_heat_is_carried_cm-1": {"50%": 56, "90%": 152}, "percent_of_heat_by_frequency_cm-1": {"0 to 20": 12, "20 to 40": 25, "40 to 60": 16, "60 to 80": 15, "80 to 100": 11, "100 to 120": 4, "120 to 140": 5, "140 to 160": 5, "160 to 180": 2, "180 to 200": 2, "over 200": 4}, "percent_of_heat_by_branch": {"1": 20, "2": 25, "3": 31, "4": 5, "5": 3, "6": 1, "7 to 24": 16}, "modes_that_carry_the_most_heat": [{"branch": 3, "at": "q = (0, 1/17, 0)", "equivalent_wavevectors": 2, "frequency_cm-1": 30, "speed_km_per_s": 5.6, "lifetime_ps": 89, "percent_of_heat": 3.6}, {"branch": 3, "at": "q = (0, 1/17, 1/7)", "equivalent_wavevectors": 4, "frequency_cm-1": 33, "speed_km_per_s": 5.1, "lifetime_ps": 46, "percent_of_heat": 2.7}, {"branch": 3, "at": "q = (1/11, 1/17, 0)", "equivalent_wavevectors": 4, "frequency_cm-1": 37, "speed_km_per_s": 4.9, "lifetime_ps": 48, "percent_of_heat": 2.6}, {"branch": 2, "at": "q = (1/11, 0, 0)", "equivalent_wavevectors": 2, "frequency_cm-1": 15, "speed_km_per_s": 2.6, "lifetime_ps": 270, "percent_of_heat": 2.6}, {"branch": 2, "at": "q = (0, 1/17, 0)", "equivalent_wavevectors": 2, "frequency_cm-1": 14, "speed_km_per_s": 2.7, "lifetime_ps": 260, "percent_of_heat": 2.5}, {"branch": 3, "at": "q = (1/11, 1/17, −1/7)", "equivalent_wavevectors": 4, "frequency_cm-1": 38, "speed_km_per_s": 4.7, "lifetime_ps": 42, "percent_of_heat": 2.0}, {"branch": 1, "at": "q = (0, 1/17, 1/7)", "equivalent_wavevectors": 4, "frequency_cm-1": 16, "speed_km_per_s": 2.4, "lifetime_ps": 120, "percent_of_heat": 1.4}, {"branch": 3, "at": "q = (1/11, 1/17, 1/7)", "equivalent_wavevectors": 4, "frequency_cm-1": 40, "speed_km_per_s": 4.5, "lifetime_ps": 31, "percent_of_heat": 1.2}], "heat_capacity_weighted_anharmonic_linewidth_percent_of_frequency": 2.6, "that_linewidth_without_four_phonon_scattering_percent": 1.6, "cubic_forces_at_classical_thermal_displacements_percent_of_harmonic": 23, "four_phonon_percent_of_heat_carrying_phonons_scattering": 14, "tunnelling_percent_of_conductivity": 3}, "ground_state": {"method": "r²SCAN+rVV10", "program": "dft", "energy_above_hull_meV_per_atom": 54, "magnetic_order": "none"}, "notes_on_the_results": {"notes": ["The direction of the lowest principal value lies 1° from the normal to a and b.", "The conductivity would be 21% higher without four-phonon scattering, and 4% lower in the relaxation-time approximation.", "Our own correction for the longest sound waves, which phono3py's mesh samples poorly, gives 10% of the conductivity.", "The grains' walls are taken to scatter every phonon. The conductivity in grains includes 0.14 W/(m K) of tunnelling, which was calculated again with the walls' scattering added to the modes' widths. The values by axis within one grain include tunnelling.", "By the fitted force constants, the lowest optical mode at Γ is 81 cm⁻¹, moving the atoms mostly along a, with 61% of its kinetic energy on S (31% on S2 and 30% on S1) and 33% on Zr; and the lowest mode of the waves that double the cell, at q = (0, 0, 1/2), is 19 cm⁻¹, moving the atoms mostly along a, with 41% of its kinetic energy on Zr, 36% on Se and 23% on S (12% on S2 and 12% on S1). Under 40 cm⁻¹ the fit can be off by tens of cm⁻¹, and can hide a weak instability. A mode can be low because its atoms are heavy, so these shares needn't show which atom is held most loosely.", "A separate calculation of its harmonic spectrum, by frozen waves, found no imaginary mode at its own wavevectors.", "The remaining notes are on the crystal's structure and ground state.", "The crystal lies 54 meV per atom above another structure of this formula, one from our own calculations in space group P2_1/m too but with its atoms arranged differently.", "At its size, the gap in r²SCAN+rVV10 is typically 20 to 40% too narrow, by our tests, and can be under half the real one."]}, "run_times": {"this_property": ["Drawing of randomly displaced supercells: 2 s on 4 vCPUs (AMD EPYC).", "r²SCAN+rVV10 single point, 149 runs: from 8 s (24 atoms, 12 k-points) to 1.7 min (32 atoms, 10 k-points) on 4 vCPUs, summing to 59 min.", "r²SCAN+rVV10 single point, 2 runs (40 atoms, 18 k-points): 3 s each on one H100 GPU.", "r²SCAN+rVV10 single point, 31 runs: from 5 s (32 atoms, 9 k-points) to 25 s (40 atoms, 2×2×2 k-mesh) on 16 vCPUs, summing to 5.2 min.", "r²SCAN DFPT permittivity and Born charges with their ground state (8 atoms, 140 k-points, 480-point k-mesh for the density and further k-points of its own for the field's response): 6.5 min on 4 vCPUs (Intel Xeon Platinum 8488C).", "phono3py and FourPhonon, phonon Boltzmann transport with three-phonon scattering and randomly sampled four-phonon processes, after a fit of force constants to given forces (8 atoms, 1,309 three-phonon q-points): 6.7 min on 16 vCPUs (AMD EPYC).", "Together these used 7.6 vCPU-hours and 7 s of an H100."]}}